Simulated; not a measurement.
{"formula": "CaGeO3", "space_group": "Pnma", "property": "the elastic constants, and the bulk, shear and Young's moduli", "method": {"name": "small strains, starting from the crystal as relaxed in vdW-DF3-opt2", "program": "VASP 6.6.1", "run_in": "vdW-DF3-opt2", "as_run": ["VASP strained the relaxed crystal, in vdW-DF3-opt2."], "in_general": "The cell is strained slightly along each independent direction, its atoms are relaxed, and the elastic constants are read from the stresses, in the ground state's own method and magnetic order. The moduli are Hill's means for a dense polycrystal at 0 K. They say how a perfect crystal gives at first, and nothing of when it yields or breaks. Our DFT code, VASP or ABINIT gives the forces and stresses, and our own scripts fit the constants to them. Outside our DFT code they also relax the atoms, and they correct VASP's stress for its cutoff."}, "notes": ["VASP strained the relaxed crystal, in vdW-DF3-opt2."], "structure": {"cell": {"a": 5.327, "b": 7.482, "c": 5.281}, "sites": [["Ca", "4c", 0.0414, 0.25, 0.4912], ["Ge", "4a", 0, 0, 0], ["O", "4c", 0.4845, 0.25, 0.5751], ["O", "8d", 0.2113, 0.5391, 0.7098]], "relaxed_in": "vdW-DF3-opt2", "starting_structure": "a calculated one from the Materials Project"}, "values": {"bulk_modulus_in_GPa": 177, "shear_modulus_in_GPa": 105, "Young's_modulus_in_GPa": 263}, "notes_on_the_results": {"notes": ["Elastic constants in GPa (atoms relaxed under strains of about 1%, x along a and y in the plane of a and b): C₁₁ = 299, C₁₂ = 111, C₁₃ = 106, C₂₂ = 305, C₂₃ = 125, C₃₃ = 306, C₄₄ = 117, C₅₅ = 89.8, C₆₆ = 135.", "A polycrystal, by Hill's mean: bulk modulus 177 GPa, shear modulus 105 GPa, Young's modulus 263 GPa, Poisson's ratio 0.25."]}, "run_times": {"this_calculation": ["The learned potential PET-OMat, finite-difference Hessian to precondition DFT's relaxation, 7 runs (20 atoms): 11 to 13 s each on 4 vCPUs (AMD EPYC), summing to 86 s.", "VASP, vdW-DF3-opt2 relaxation in a fixed cell for the elastic constants, 7 runs (20 atoms, 96 k-points): from 2.4 min (2 steps) to 5.3 min (3 steps) on 32 vCPUs (AMD EPYC), summing to 27 min.", "Together these used 14 vCPU-hours."]}}